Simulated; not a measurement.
{"title": "NF₃ breaking its N–F bond, on bare rutile TiO₂(110)", "sort": "an etchant's dissociation", "process": "chemical etching, by neutral molecules or atoms in a vacuum, with no ions, light or solvent", "equation": "the surface + NF₃(g) → 2 F (each on 1 Ti) + NF (on 1 O), with the surface's Ti108–O121 parted", "notation": "A star marks an atom that is bound to the rest of the solid, a dot a dangling bond, and (g) one molecule or atom in the gas.", "surface": "bare rutile TiO₂(110).", "molecules": ["NF₃, nitrogen trifluoride"], "series": [{"series": "A molecule breaks one of its bonds on a bare surface (the surface: bare rutile TiO₂(110))", "what_changes": "the etchant", "here": "NF₃"}, {"series": "A molecule breaks one of its bonds on a bare surface (the etchant: NF₃)", "what_changes": "the surface and its site", "here": "bare rutile TiO₂(110)"}], "method": {"slab": "The slab was cut from the bulk crystal, with 3 trilayers, of which the lowest is held. Its back has split water, which stands in for the crystal below. For this record DFT relaxed all but the 54 held atoms of the slab's 126 (Ti₃₆H₁₂O₇₈), in a periodic cell of 10.97 by 10.97 Å at 72° (1.15 nm²) that is 27.5 Å high.", "dft": "Plane-wave PAW DFT, with a cutoff of 570 eV (around which the plane waves fade out), a 2×2 mesh of k-points shifted from Γ by 0.5 and 0.5 of a step, Gaussian smearing of 0.01 eV and a dipole correction. Each gas is one molecule in a box, at the same cutoff. Structures were converged on r²SCAN+rVV10's own forces, to 0.03 eV/Å unless a doubt says otherwise, by our optimiser, in which a learned potential only chooses the next point. Each energy is then a single point with a search for lower electronic states, magnetic ones included. The values in HSE06-D3(BJ), rev-vdW-DF2, RPBE and ωB97M-V are such single points on r²SCAN+rVV10's structures, and not those methods' own minima or saddles. RPBE has no dispersion term, so can put a state that dispersion binds, as it does a large adsorbed molecule, far too high.", "search": "Paths were searched with the potential PET-MAD (PET-MAD-S 1.6, learned from r²SCAN without spin), with D3(BJ) added. From 1 choice of reacting atoms it relaxed 112 poses with the bonds half made, tried to climb from 16 of them to saddles, and drove the bonds from 10 other starts, and found 25 paths, repeats included. 3 of the lowest paths were then tried in DFT. The record gives one that runs downhill from the gas if there is one, and otherwise the lowest, preferring those without side reactions. Each saddle has a negative curvature in DFT, and was followed down on both sides. A lower path, or another reaction altogether, may exist. Any barrier between the gas and the path's start wasn't searched for in DFT. Beside those counts, a second search from 32 new starts, with another learned potential, offered DFT one further path. The path that is given came from it. The lowest product was sought from poses of the whole gas, and then by 646 relaxations in another learned potential, with the fragments set down at random sites or as in like cases' products. DFT relaxed 3 of the forms that those searches gave. The times that are listed leave out those searches' runs on the potentials.", "zero_point_terms": "They are harmonic, from the vibrations of 13 atoms at and around the reacting bonds, with all the others held.", "warnings": "The optimiser's points go through the program's interface for dynamics, which can warn of a trajectory's energy whenever the search jumps to an unrelated structure. A real change of electronic state at a given structure shows against its single point, and is then listed as a doubt."}, "known_errors": ["This sort of step hasn't been checked against measurements. Where 17 saddles from the same search were set against experiments, mostly for small molecules on silicon and metals, r²SCAN+rVV10's energy from the gas was off by 0.38 eV on average (70% of their mean size), and too low in 16.", "In a random 44 steps with a whole barrier, a harder search from another seed moved that by a mean 0.04 eV (3%), and lowered no highest saddle by over 0.05 eV, but in two it found only a barrier 0.3 or 0.5 eV (5 or 48%) higher. Of eight with a partial or stray path, it lowered one by 1.05 eV (75% of those barriers' mean). Of 11 with no barrier, it gave a saddle in one. ", "Energies are electronic ones, extrapolated to no smearing, with no zero-point, thermal or entropy terms and no spin–orbit coupling. They hold for this slab and coverage, and the slab's size wasn't varied for this case.", "The usual search tries only some starts, at nearby pairs of sites, so for a dissociation it can miss a much easier route, such as an attack from another side or by a farther atom."], "doubts": ["Some of these results are doubtful; see the notes after them."], "reacting_bonds": {"mechanism_searched": "One N–F bond parts. The halves were drawn towards open atoms of the surface, but are free to end anywhere, or to part further.", "site_and_mechanism": "with F drawn to Ti and N to O", "bonds_to_break": ["F128–N127"], "pairs_that_the_search_drew_together": ["Ti97–F128", "O121–N127"]}, "outcome": "One saddle was found on the path. The lowest product found with no other bond of the gas parted is F (on 1 Ti) + NF₂ (on 1 O).", "values": [{"quantity": "barrier", "definition": "The energy of the saddle less that of the adsorbed complex. The path itself starts 0.06 eV above the latter, and no barrier between those two was calculated.", "eV": {"r²SCAN+rVV10": 0.56, "HSE06-D3(BJ)": 1.01, "rev-vdW-DF2": 0.46, "RPBE": 0.68, "ωB97M-V": 1.09}, "agreement": "The slab's 4 methods with dispersion span 0.63 eV, or 113% of r²SCAN+rVV10's value.", "zero_point_term_to_add_eV": {"r²SCAN+rVV10": -0.05}}, {"quantity": "saddle's energy from the gas", "definition": "The energy of the saddle less that of the reactants apart. It's negative where the saddle lies below the gas's level.", "eV": {"r²SCAN+rVV10": 0.06, "HSE06-D3(BJ)": 0.62, "rev-vdW-DF2": 0.13, "RPBE": 0.94, "ωB97M-V": 0.6}, "agreement": "The slab's 4 methods with dispersion agree on the sign, and span 0.56 eV. RPBE, without dispersion, has the same sign as r²SCAN+rVV10.", "zero_point_term_to_add_eV": {"r²SCAN+rVV10": -0.01}}, {"quantity": "reverse barrier", "definition": "The energy of the saddle less that of the path's end.", "eV": {"r²SCAN+rVV10": 3.89, "HSE06-D3(BJ)": 4.29, "rev-vdW-DF2": 3.77, "RPBE": 4.05, "ωB97M-V": 4.52}, "agreement": "The slab's 4 methods with dispersion span 0.75 eV, or 19% of r²SCAN+rVV10's value.", "zero_point_term_to_add_eV": {"r²SCAN+rVV10": -0.02}}, {"quantity": "largest rise", "definition": "Each method's own largest rise from one state to a later one, between the reactants and the products, among the states that it calculated. In r²SCAN+rVV10 it's from the adsorbed complex to the saddle.", "eV": {"r²SCAN+rVV10": 0.56, "HSE06-D3(BJ)": 1.01, "rev-vdW-DF2": 0.46, "RPBE": 0.94, "ωB97M-V": 1.09}, "agreement": "The slab's 4 methods with dispersion span 0.63 eV, or 113% of r²SCAN+rVV10's value.", "zero_point_term_to_add_eV": {"r²SCAN+rVV10": -0.05}}, {"quantity": "adsorption energy", "definition": "The energy of the adsorbed complex less that of the reactants apart. It's negative where the gas binds, before it reacts. Only places near the reacting sites were searched.", "eV": {"r²SCAN+rVV10": -0.5, "HSE06-D3(BJ)": -0.39, "rev-vdW-DF2": -0.33, "RPBE": 0.27, "ωB97M-V": -0.49}, "agreement": "The slab's 4 methods with dispersion agree on the sign, and span 0.17 eV, or 34% of r²SCAN+rVV10's value. RPBE, without dispersion, has the opposite sign to r²SCAN+rVV10.", "zero_point_term_to_add_eV": {"r²SCAN+rVV10": 0.04}}, {"quantity": "reaction energy", "definition": "The energy of the path's end less that of the reactants apart. It's negative where the step releases energy. The product is the minimum in which this path ends, and may not be the lowest.", "eV": {"r²SCAN+rVV10": -3.83, "HSE06-D3(BJ)": -3.68, "rev-vdW-DF2": -3.64, "RPBE": -3.11, "ωB97M-V": -3.92}, "agreement": "The slab's 4 methods with dispersion agree on the sign, and span 0.28 eV, or 7% of r²SCAN+rVV10's value. RPBE, without dispersion, has the same sign as r²SCAN+rVV10.", "zero_point_term_to_add_eV": {"r²SCAN+rVV10": 0.01}}, {"quantity": "reaction energy to the lowest product found, with no further reaction", "definition": "The energy of the same bond's splitting, to the lowest product of a separate search over sites and conformers, which a learned potential proposed and DFT relaxed. No path to that product was calculated. This case's series take this value. In it N127 is bonded to O121, F130 and F129; F128 is bonded to Ti102. The path's own product is lower, but has reacted further.", "eV": {"r²SCAN+rVV10": -2.04, "HSE06-D3(BJ)": -1.9, "rev-vdW-DF2": -1.8, "RPBE": -1.03, "ωB97M-V": -2.06}, "agreement": "The slab's 4 methods with dispersion agree on the sign, and span 0.26 eV, or 13% of r²SCAN+rVV10's value. RPBE, without dispersion, has the same sign as r²SCAN+rVV10."}], "rate_constants": {"about": "log₁₀ of rates in s⁻¹ over one saddle at one site, by harmonic transition-state theory. Each takes its method's energies, and r²SCAN+rVV10's quantum vibrations of the atoms that the zero-point terms cover, with those under 50 cm⁻¹ raised to that. The spread is that of the methods with dispersion. It isn't the whole error, since tunnelling, other paths, anharmonic motion and the other atoms' entropy are left out. None is given where a barrier is too low for the theory, or from a molecule that the method binds by under 3kT. They haven't been checked against measurements, and aren't rates of growth or etching.", "tables": [{"of": "From the gas over the saddle. It's for a free site and an ideal gas at 1 Torr, and holds while adsorbed molecules mostly desorb again. None is given where they would mostly fill the site.", "rates": [{"celsius": 25, "log10_per_second": {"r²SCAN+rVV10": -0.1, "HSE06-D3(BJ)": -9.5, "rev-vdW-DF2": -1.3, "RPBE": -15.0, "ωB97M-V": -9.2}, "spread_in_decades": 9.4}, {"celsius": 250, "log10_per_second": {"r²SCAN+rVV10": 0.7, "HSE06-D3(BJ)": -4.7, "rev-vdW-DF2": 0.0, "RPBE": -7.8, "ωB97M-V": -4.5}, "spread_in_decades": 5.4}, {"celsius": 600, "log10_per_second": {"r²SCAN+rVV10": 1.3, "HSE06-D3(BJ)": -1.9, "rev-vdW-DF2": 0.9, "RPBE": -3.8, "ωB97M-V": -1.8}, "spread_in_decades": 3.2}]}, {"of": "From the adsorbed complex over the saddle. The molecule can desorb instead, so this doesn't rank gases by how readily they react.", "rates": [{"celsius": 25, "log10_per_second": {"r²SCAN+rVV10": 3.6, "HSE06-D3(BJ)": -4.1, "rev-vdW-DF2": 5.2, "RPBE": null, "ωB97M-V": -5.4}, "spread_in_decades": 10.6}, {"celsius": 250, "log10_per_second": {"r²SCAN+rVV10": 7.4, "HSE06-D3(BJ)": 3.0, "rev-vdW-DF2": 8.3, "RPBE": null, "ωB97M-V": 2.3}, "spread_in_decades": 6.0}, {"celsius": 600, "log10_per_second": {"r²SCAN+rVV10": 9.5, "HSE06-D3(BJ)": 6.9, "rev-vdW-DF2": 10.0, "RPBE": null, "ωB97M-V": 6.4}, "spread_in_decades": 3.6}]}, {"of": "Backwards from the path's end over the saddle.", "rates": [{"celsius": 25, "log10_per_second": {"r²SCAN+rVV10": -53.6, "HSE06-D3(BJ)": -60.5, "rev-vdW-DF2": -51.6, "RPBE": -56.3, "ωB97M-V": -64.2}, "spread_in_decades": 12.6}, {"celsius": 250, "log10_per_second": {"r²SCAN+rVV10": -25.6, "HSE06-D3(BJ)": -29.5, "rev-vdW-DF2": -24.4, "RPBE": -27.1, "ωB97M-V": -31.6}, "spread_in_decades": 7.2}, {"celsius": 600, "log10_per_second": {"r²SCAN+rVV10": -10.7, "HSE06-D3(BJ)": -13.0, "rev-vdW-DF2": -10.0, "RPBE": -11.6, "ωB97M-V": -14.3}, "spread_in_decades": 4.3}]}]}, "states": {"about": "All of these are r²SCAN+rVV10's, unless a key names another method. An atom's number is its place in the cell, and a bonded neighbour is any atom within about 1.3 times the sum of the covalent radii, which at a saddle can be a mere contact. Energies count from the surface before the step, with any arriving gas far away. An imaginary wavenumber is from DFT's curvature along a direction that the optimiser's model gave, so its size is a lower limit. Stiff vibrations are the harmonic ones above 1300 cm⁻¹, of the atoms around the reacting bonds alone. A slab's gap and edges are those of the whole thin slab at its k-points, surface states and underside included, so they aren't the material's own. Those points omit Γ, so they can overstate even the slab's gap, and serve only to compare states. Where a molecule has no bound empty level, its LUMO is a state of its box. The dipole is the whole cell's, and is positive where its positive end is on top.", "in_order": [{"state": "the surface before the step", "is": "a minimum", "bonded_neighbours_Å": {"Ti97": "O85 1.80, O109 1.94, O118 1.94, O114 1.94, O117 1.94", "O121": "Ti108 1.82, Ti103 1.82"}, "bader_charges_e": {"Ti97": 2.33, "O121": -1.04}, "gap_eV": {"r²SCAN+rVV10": 2.38, "HSE06-D3(BJ)": 3.51}, "band_edges_from_the_vacuum_eV": {"r²SCAN+rVV10": {"highest_filled": -7.6, "lowest_empty": -5.22}, "HSE06-D3(BJ)": {"highest_filled": -8.33, "lowest_empty": -4.82}}, "dipole_e_Å": -0.52}, {"state": "the arriving gas", "is": "a molecule of NF₃", "lengths_Å": {"F128–N127": 1.38}, "bonded_neighbours_Å": {"N127": "F129 1.38, F130 1.38, F128 1.38", "F128": "N127 1.38"}, "bader_charges_e": {"N127": 0.88, "F128": -0.29}, "homo_lumo_gap_eV": {"r²SCAN+rVV10": 8.08, "HSE06-D3(BJ)": 9.71}}, {"state": "the adsorbed complex", "is": "a minimum off the path, the lowest that was found with the gas whole, which may lie at another site", "energy_eV": -0.5, "lengths_Å": {"F128–N127": 1.37, "N127–Ti97": 2.55, "F129–Ti97": 3.37}, "bonded_neighbours_Å": {"Ti97": "O85 1.82, O109 1.94, O114 1.94, O118 1.95, O117 1.95, N127 2.55", "N127": "F129 1.36, F130 1.37, F128 1.37, Ti97 2.55", "F128": "N127 1.37", "F129": "N127 1.36"}, "bader_charges_e": {"Ti97": 2.33, "N127": 0.82, "F128": -0.27, "F129": -0.26, "sum over the atoms from the gas": 0.01}, "gap_eV": {"r²SCAN+rVV10": 2.38, "HSE06-D3(BJ)": 3.51}, "dipole_e_Å": -0.38, "other_bonds_since_the_reactants": "Ti97–N127 formed"}, {"state": "the path's start", "is": "a minimum", "energy_eV": -0.44, "lengths_Å": {"F128–N127": 1.46, "Ti97–F128": 2.39, "O121–N127": 3.86}}, {"state": "the saddle", "is": "a saddle", "energy_eV": 0.06, "lengths_Å": {"F128–N127": 1.84, "Ti97–F128": 2.06, "O121–N127": 2.18}, "imaginary_wavenumber_per_cm": 234, "bonded_neighbours_Å": {"Ti97": "O118 1.91, O117 1.91, O85 1.93, O109 1.99, O114 1.99, F128 2.06", "O121": "Ti108 1.88, Ti103 1.88", "N127": "F129 1.33, F130 1.33", "F128": "Ti97 2.06"}, "bader_charges_e": {"Ti97": 2.38, "O121": -1.01, "N127": 0.87, "F128": -0.53, "sum over the atoms from the gas": -0.13}, "gap_eV": {"r²SCAN+rVV10": 1.54, "HSE06-D3(BJ)": 2.57}, "dipole_e_Å": -0.28}, {"state": "the path's end", "is": "a minimum", "energy_eV": -3.83, "lengths_Å": {"F128–N127": 3.38, "Ti97–F128": 1.77, "O121–N127": 1.16}, "stiff_vibrations_per_cm": [1745], "bonded_neighbours_Å": {"Ti97": "F128 1.77, O117 1.95, O118 1.95, O114 1.97, O109 1.97, O85 2.23", "O121": "N127 1.16, Ti103 2.50", "N127": "O121 1.16, F130 1.42", "F128": "Ti97 1.77"}, "bader_charges_e": {"Ti97": 2.4, "O121": -0.55, "N127": 0.84, "F128": -0.61, "sum over the atoms from the gas": -0.68}, "gap_eV": {"r²SCAN+rVV10": 1.89, "HSE06-D3(BJ)": 3.3}, "dipole_e_Å": -0.72, "other_bonds_since_the_reactants": "Ti100–F129 formed, and O85–Ti97, O88–Ti100, Ti103–O121, Ti108–O121 and N127–F129 parted"}]}, "structures": {"about": "Positions in Å of the reacting groups and the atoms that hold them, with the vacuum along +z. The minima and saddles are r²SCAN+rVV10's. The slab is periodic in its plane, so two bonded atoms may be printed a cell apart.", "the path's start": "O85 3.33 10.45 12.86; Ti97 3.33 10.45 14.67; Ti100 -0.50 15.68 14.64; Ti103 2.61 13.94 15.02; Ti108 0.22 12.20 15.01; O109 3.81 12.31 14.95; O114 1.41 10.56 14.93; O117 2.85 8.58 14.92; O118 5.25 10.34 14.94; O121 1.42 13.05 16.08; N127 2.18 9.59 17.60; F128 3.27 10.39 17.06; F129 1.63 10.46 18.47; F130 2.87 8.74 18.40", "the saddle": "O85 3.33 10.44 12.88; Ti97 3.40 10.36 14.81; Ti100 -0.48 15.66 14.63; Ti103 2.64 13.95 14.96; Ti108 0.21 12.17 14.96; O109 3.81 12.30 14.97; O114 1.42 10.55 14.97; O117 2.84 8.53 14.85; O118 5.31 10.33 14.85; O121 1.38 13.11 16.08; N127 2.47 11.62 17.24; F128 3.53 10.17 16.85; F129 3.25 12.30 18.06; F130 1.58 11.07 18.05", "the path's end": "O85 3.33 10.46 12.85; Ti97 3.32 10.46 15.07; Ti100 -0.49 15.67 15.07; Ti103 2.81 14.08 14.67; Ti108 0.02 12.04 14.68; O109 3.78 12.37 14.89; O114 1.37 10.60 14.89; O117 2.83 8.58 14.92; O118 5.26 10.36 14.92; O121 1.42 13.12 16.52; N127 1.52 13.33 17.66; F128 3.26 10.55 16.84; F129 -0.41 15.57 16.83; F130 0.45 12.71 18.36"}, "notes_on_the_results": {"doubts": ["Binding on this face swings with the number of layers. On the bare slab, split water is bound about 0.1 eV (8%) more strongly than the mean for six and seven layers, and NH₃ within 2% of it. The slab's highest filled level lies in its lower half, about 0.3 eV inside the upper half's gap.", "By the path's end, N127–F129 parted too. The search didn't ask for that, and the energies include it."]}, "run_times": ["search for the step's paths with the learned potential PET-MAD and D3(BJ) (130 atoms): 2,259 s on 16 vCPUs (Intel Xeon).", "starts for a second search with the learned potential PET-MAD and D3(BJ) (130 atoms): 446 s on 8 vCPUs (AMD EPYC).", "searches for saddles and their ends with a learned potential, and not DFT (130 atoms): 124 s on one shared H100.", "single points on a second search's paths with the learned potential PET-MAD and D3(BJ) (130 atoms): 83 s on 4 vCPUs (AMD EPYC).", "r²SCAN+rVV10 relaxation, with the learned potential PET-MAD choosing the steps, 7 runs (126 to 130 atoms): 114 to 456 s each on 16 vCPUs (AMD EPYC, AMD EPYC 9755, Intel Xeon, Intel Xeon 6975P-C).", "r²SCAN+rVV10 single point, with a search for lower electronic states, 10 runs (126 to 130 atoms): 338 to 1,002 s each on 16 vCPUs (Intel Xeon, Intel Xeon 6975P-C, Intel Xeon Platinum 8259CL, Intel Xeon Platinum 8488C).", "r²SCAN+rVV10 relaxation of a molecule in the DFT code, with the learned potential PET-MAD choosing the steps (4 atoms): 17 s on 8 vCPUs (AMD EPYC).", "r²SCAN+rVV10 single point of a molecule in the DFT code, with a search for lower electronic states (4 atoms): 14 s on 8 vCPUs (AMD EPYC).", "r²SCAN+rVV10 search for saddles and their ends in the DFT code, with the learned potential PET-MAD choosing the steps (130 atoms): 2,437 s on 16 vCPUs (AMD EPYC).", "rev-vdW-DF2 single point, with a search for lower electronic states, 2 runs (126 to 130 atoms): 238 to 407 s each on 16 vCPUs (AMD EPYC 9755, Intel Xeon).", "RPBE single point, with a search for lower electronic states, 2 runs (126 to 130 atoms): 94 to 212 s each on 16 vCPUs (AMD EPYC, AMD EPYC 9755).", "HSE06-D3(BJ) single point, with a search for lower electronic states (130 atoms): 36 s on one H100.", "ωB97M-V single point, with a search for lower electronic states (130 atoms): 97 s on one H100.", "rev-vdW-DF2 single point of a molecule in the DFT code, with a search for lower electronic states (4 atoms): 11 s on 8 vCPUs (AMD EPYC).", "RPBE single point of a molecule in the DFT code, with a search for lower electronic states (4 atoms): 6 s on 8 vCPUs (AMD EPYC).", "HSE06-D3(BJ) single point of a molecule in the DFT code, with a search for lower electronic states (4 atoms): 12 s on 8 vCPUs (AMD EPYC).", "ωB97M-V single point of a molecule in the DFT code, with a search for lower electronic states (4 atoms): 63 s on 8 vCPUs (AMD EPYC).", "HSE06-D3(BJ) single point, with a search for lower electronic states (126 atoms): 2,253 s on 16 vCPUs (Intel Xeon).", "a run of the DFT code that needed more memory, 2 runs (126 to 130 atoms): 1,242 to 1,579 s each on 16 vCPUs (AMD EPYC, Intel Xeon).", "ωB97M-V single point, with a search for lower electronic states (126 atoms): 6,034 s on 32 vCPUs (Intel Xeon).", "rev-vdW-DF2 single points on 3 structures in the DFT code, with a search for lower electronic states (130 atoms): 612 s on 16 vCPUs (Intel Xeon).", "RPBE single points on 3 structures in the DFT code, with a search for lower electronic states (130 atoms): 484 s on 16 vCPUs (AMD EPYC).", "HSE06-D3(BJ) single points on 3 structures in the DFT code, with a search for lower electronic states (130 atoms): 4,520 s on 16 vCPUs (AMD EPYC).", "ωB97M-V single points on 3 structures in the DFT code, with a search for lower electronic states (130 atoms): 21,447 s on 32 vCPUs (Intel Xeon).", "r²SCAN+rVV10 force constants by finite differences in the DFT code, 4 runs (126 to 130 atoms): 1,432 to 2,211 s each on 16 vCPUs (AMD EPYC, Intel Xeon).", "r²SCAN+rVV10 force constants by finite differences in the DFT code (4 atoms): 47 s on 8 vCPUs (AMD EPYC)."]}